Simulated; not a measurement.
{"formula": "K2RaAm2O7", "space_group": "I4/mmm", "property": "band gap", "method": {"name": "HSE06, without phonons or spin–orbit coupling", "program": "our DFT code", "known_error": "We have no test on such magnets, and in our tests on four magnetic dioxides of actinides HSE06 missed the measured gap by 0.3 eV on average."}, "notes": ["Whether the gap is direct is judged in the zone of the magnetic cell, which is twice as large as the crystal's primitive cell and folds its bands.", "With americium this gap may depend on the code: in our one test, of its diiodide, VASP's was 0.4 eV narrower than our DFT code's.", "Spin–orbit coupling, which is left out, splits a partly filled f shell, and may change this gap markedly.", "The remaining notes are on the crystal's structure and ground state.", "Nearly all the compounds of Am and Ra from which the hull is built are copies of like elements' compounds, so a missing competing phase is likelier than usual.", "A partly filled 5f shell has several states in r²SCAN, and a calculation can end in one that is up to 0.1 eV per atom above the lowest, with another gap and another ranking of the magnetic orders. In our tests against measurement, r²SCAN bound trivalent americium too weakly, by about 0.8 eV for each Am atom, and tetravalent by 0.4. So it can make americium divalent where it really isn't.", "r²SCAN puts the filled 5f levels of americium too high and the empty ones too low, so the real gap may be much wider than r²SCAN's, as it was by 1.5 to 2 eV in our tests of three dioxides.", "r²SCAN can choose the wrong magnetic order, or give one to a crystal that really has none."], "caution": "The crystal's structure or ground state is in some doubt; see the notes after the results.", "values": {"band_gap_eV": 2.86, "gap_type": "direct", "least_direct_gap_eV": 2.86, "band_gap_with_spin_orbit_eV": null}, "structure": {"cell": {"a": 4.337, "c": 21.927}, "sites": [["K", "4e", 0, 0, 0.1908], ["Ra", "2a", 0, 0, 0], ["Am", "4e", 0, 0, 0.4003], ["O", "2b", 0, 0, 0.5], ["O", "4e", 0, 0, 0.3114], ["O", "8g", 0, 0.5, 0.0936]], "relaxed_in": "r²SCAN", "starting_structure": "a guess, made by putting other elements into another crystal's structure, with its cell estimated from like compounds, by learned potentials and a fit to DFT's volumes"}, "ground_state": {"method": "r²SCAN", "program": "our DFT code", "energy_above_hull_meV_per_atom": 0, "band_gap_eV": 1.21, "band_gap_with_spin_orbit_eV": 0.97, "magnetic_order": "antiferromagnetic"}, "notes_on_the_results": {"notes": ["HSE06 with spin–orbit coupling isn't set up here for magnets. The change that the coupling makes in r²SCAN would leave a gap of 2.62 eV, but what it does to this partly filled shell there needn't hold in HSE06.", "The remaining notes are on the crystal's structure and ground state.", "The ground state's moments on americium are the spins alone, without the orbital moments that spin–orbit coupling brings. The real moments on americium, and their order, may be quite different, or they may vanish."]}, "run_times": {"this_property": ["Our DFT code, HSE06 single point with band energies (24 atoms, 15 k-points, bands at 3 k-points, spin-polarised): 8.7 min on 32 vCPUs (Intel Xeon).", "Our DFT code, PBEsol+U single point, 2 runs (24 atoms, 9 k-points, spin-polarised): 17 to 18 s each on 4 vCPUs (Intel Xeon).", "Our DFT code, PBEsol+U search for the lowest filling of the orbitals (24 atoms, 9 k-points, spin-polarised, light settings): 19 s on 4 vCPUs (Intel Xeon).", "Our DFT code, HSE06 single point (24 atoms, 15 k-points, spin-polarised): 4.2 min on 32 vCPUs (Intel Xeon).", "Together these used 6.9 vCPU-hours."]}}